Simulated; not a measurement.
{"formula": "MgNi2RhB", "space_group": "P4/mmm", "property": "orbital make-up of the electronic states", "method": {"name": "r²SCAN, with Löwdin's projections of the states", "program": "our DFT code", "known_error": "In our tests on 61 crystals, our DFT code and VASP agreed within 0.05 eV on a centre and 1 point on a share nine times in ten, but another choice of orbitals often changes a share by 10 to 60% of itself, and typically moves a centre by 0.1 eV, or by 0.3 for an early metal's d and 0.7 for a metal's p."}, "notes": ["Our DFT code projects the states on free atoms' orbitals, made orthogonal by Löwdin's method, and our own script averages over energy, so counts and shares are approximate.", "A shell's centre is the mean energy of the middle 80% of its filled states, over all its element's atoms, and its marks are the means around their 10% and 90% points. Its count includes its share of the bonds, so a formally empty shell has one too.", "Energies are from the Fermi level, and states are counted down to −12 eV, or −17 for B 2p. A shell may have gaps between its marks, so its centre is a mean and needn't be a level. Weight in a distant band can pull a mark far out, and the centre too.", "Densities of states are of both spins, and are converged to about 5%, except beside narrow peaks and in dips. Those at the Fermi level are averaged over about 0.1 eV, so beside a steep edge they take in its tail.", "The rest of the states lies in shells that aren't named, such as most elements' outer s, or in no orbital, as between the atoms. Most metals' empty p shells aren't projected on, so their neighbours' counts and shares take in part of that weight."], "structure": {"cell": {"a": 3.84, "c": 4.04}, "sites": [["Mg", "1a", 0, 0, 0], ["Ni", "2e", 0, 0.5, 0.5], ["Rh", "1c", 0.5, 0.5, 0], ["B", "1d", 0.5, 0.5, 0.5]], "relaxed_in": "r²SCAN", "starting_structure": "a calculated one from the Alexandria database"}, "values": {"filled_shells": {"Ni 3d": {"electrons_per_atom": 8.9, "centre_eV": -1.77, "lower_mark_eV": -3.8, "upper_mark_eV": -0.6}, "Rh 4d": {"electrons_per_atom": 8.5, "centre_eV": -2.72, "lower_mark_eV": -5.2, "upper_mark_eV": -0.8}, "B 2p": {"electrons_per_atom": 2.7, "centre_eV": -4.56, "lower_mark_eV": -6.2, "upper_mark_eV": -1.8}}, "states_at_the_fermi_level_per_eV_per_atom": 0.071, "mean_states_per_eV_per_atom_in_ranges_from_the_fermi_level": {"−1.5 to 0 eV": 1.45, "−0.3 to 0 eV": 0.56, "0 to 0.3 eV": 0.055, "0 to 1.5 eV": 0.33}, "shares_at_the_fermi_level_percent": {"Ni 3d": 60, "Rh 4d": 27, "B 2p": 3, "the rest": 10}, "states_at_the_fermi_level_per_eV_per_atom_of_its_element": {"Ni 3d": 0.11, "Rh 4d": 0.094, "B 2p": 0.012}}, "ground_state": {"method": "r²SCAN", "program": "our DFT code", "energy_above_hull_meV_per_atom": 50, "magnetic_order": "none"}, "notes_on_the_results": {"notes": ["Within 1.5 eV of the Fermi level the density of states, per eV and atom and averaged over about 0.1 eV, is highest (2.24) at −0.85 eV. Within 1.5 eV of the Fermi level it is lowest (0.044) at +0.10 eV."]}, "run_times": {"this_property": ["Our DFT code, r²SCAN single point with density of states (5 atoms, 9×9×9 k-mesh, 4,624-point k-mesh for the density of states): 37 s on 4 vCPUs (Intel Xeon)."]}}